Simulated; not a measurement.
{"material": "amorphous Si₀.₉Al₀.₁O₁.₉₅ on GaN", "family": "amorphous insulators on GaN and silicon carbide", "design": {"channel": "GaN", "host": "Si", "guest": "Al", "share": 0.1, "nitrogen": 0}, "what": "one cell of amorphous Si₀.₉Al₀.₁O₁.₉₅", "formula": "Al4O78Si36", "method": "Quenched from the melt with the learned potential PET-MAD, which also gave the vibrations, and relaxed with its cell in r²SCAN (our DFT code). The gap with vibrations is from one snapshot, so its difference from the gap at rest is noisy. A gap is at Γ. It passes over one filled level for every 20 anions, and up to as many empty ones that are spread over fewer than ten atoms. The optical permittivity is from r²SCAN in VASP.", "check_against_measurements": {"summary": "Barriers for holes were compared with 18 photoemission values from three groups, mostly of simple oxides on GaN. A change of insulator within one group's values was 0.63 eV off, against 1.03 eV for predicting no change, but among the metal oxides alone it was hardly better than predicting no change. Barriers for electrons failed the same check (1.6 eV off, no better than no change), and oxynitrides, the interface's own dipole and the other properties are unchecked.", "properties": {"barrier for holes": {"bar": "missed, with an error in a change of 0.63 eV, where 0.5 was allowed and predicting no change gives 1.03", "least_change_taken_as_resolved": "0.65 eV"}}, "failed": {"barrier for electrons": "an error in a change of 1.63 eV, against a bar of 0.50 and 1.60 for predicting no change"}}, "caveats": ["The hybrid's gaps of these glasses can miss those of real films by about 2 eV either way. Silica's is 9.9 eV against a measured 8.9 (Afanas'ev and Stesmans, 2000), and MgO's barriers on GaN are 2.3 eV for holes and 0.1 for electrons, against a measured 1.2 and 2.8 (Supardan and colleagues, 2019)."], "caution": "Some of these results are doubtful; see the notes after them.", "quench_ps": 13.8, "partly_crystallised": false, "density_g_cm3": 2.31, "optical_permittivity_zz": 2.184, "gap_ev": {"r2scan": 5.558, "hse06": 6.68, "dielectric_dependent_pbe0": 9.633, "dielectric_dependent_pbe0_with_vibrations": 9.448}, "cations": {"Al": {"anions_around": 4.0, "median_bond_angstrom": 1.737}, "Si": {"anions_around": 4.0, "median_bond_angstrom": 1.616}}, "largest_force_left_ev_angstrom": 0.039, "structure_from_learned_potential": {"lattice_angstrom": [[11.935, 0.0, 0.0], [0.0, 11.935, 0.0], [0.0, 0.0, 11.935]], "sites_fractional": [["O", 0.245, 0.529, 0.3254], ["Si", 0.8676, 0.3135, 0.6725], ["O", 0.4363, 0.1258, 0.1976], ["O", 0.8075, 0.9841, 0.0999], ["O", 0.4358, 0.0573, 0.4965], ["O", 0.2441, 0.3281, 0.0601], ["Si", 0.2643, 0.2777, 0.7524], ["Al", 0.6407, 0.922, 0.7369], ["O", 0.8241, 0.2018, 0.1127], ["O", 0.0759, 0.8665, 0.8053], ["O", 0.0072, 0.63, 0.5247], ["Si", 0.8996, 0.4929, 0.2724], ["Si", 0.7671, 0.6463, 0.883], ["O", 0.9741, 0.8802, 0.0059], ["Si", 0.0709, 0.6023, 0.6444], ["Si", 0.2244, 0.0946, 0.9185], ["Si", 0.63, 0.0847, 0.9124], ["Si", 0.3163, 0.075, 0.1566], ["Si", 0.781, 0.7864, 0.2861], ["O", 0.1477, 0.9252, 0.5996], ["O", 0.4772, 0.9801, 0.7146], ["O", 0.4354, 0.5711, 0.4147], ["Si", 0.1024, 0.3739, 0.5785], ["O", 0.87, 0.0388, 0.3818], ["Al", 0.4522, 0.4329, 0.8475], ["O", 0.3481, 0.3145, 0.2632], ["O", 0.6898, 0.7094, 0.2254], ["Si", 0.7735, 0.599, 0.462], ["Si", 0.9205, 0.9152, 0.1253], ["O", 0.8549, 0.5464, 0.9099], ["O", 0.829, 0.7353, 0.797], ["O", 0.8963, 0.3722, 0.218], ["O", 0.8463, 0.5759, 0.1791], ["O", 0.8285, 0.4992, 0.3918], ["Si", 0.9593, 0.7503, 0.4881], ["Si", 0.0126, 0.9481, 0.8935], ["O", 0.6332, 0.9538, 0.8788], ["O", 0.4113, 0.8438, 0.5651], ["O", 0.9876, 0.5755, 0.7458], ["O", 0.8908, 0.3768, 0.7885], ["Si", 0.521, 0.447, 0.1156], ["Si", 0.4032, 0.9309, 0.4616], ["O", 0.2901, 0.8408, 0.7485], ["O", 0.8853, 0.1811, 0.6942], ["O", 0.5518, 0.3763, 0.7502], ["O", 0.738, 0.018, 0.688], ["O", 0.3422, 0.707, 0.2584], ["O", 0.4645, 0.8888, 0.3518], ["O", 0.0228, 0.2637, 0.0571], ["Si", 0.7982, 0.7456, 0.664], ["O", 0.3045, 0.0988, 0.0241], ["O", 0.5633, 0.2164, 0.5917], ["O", 0.3615, 0.1917, 0.7081], ["O", 0.6952, 0.0922, 0.2539], ["O", 0.3031, 0.9439, 0.1791], ["O", 0.144, 0.7128, 0.6649], ["O", 0.1728, 0.2842, 0.6523], ["O", 0.1313, 0.3792, 0.448], ["Si", 0.7357, 0.0243, 0.3631], ["Si", 0.5319, 0.643, 0.7542], ["O", 0.0863, 0.0385, 0.4085], ["O", 0.2178, 0.1538, 0.2089], ["Si", 0.1617, 0.839, 0.7061], ["O", 0.8843, 0.809, 0.2033], ["O", 0.7426, 0.3411, 0.6278], ["Al", 0.3514, 0.8465, 0.2707], ["O", 0.968, 0.3535, 0.5877], ["O", 0.5473, 0.3281, 0.1809], ["O", 0.4848, 0.4229, 0.99], ["O", 0.1911, 0.2216, 0.8656], ["O", 0.7393, 0.1496, 0.8613], ["O", 0.9114, 0.0109, 0.8323], ["O", 0.107, 0.0349, 0.9378], ["O", 0.1332, 0.3587, 0.2392], ["O", 0.8452, 0.7166, 0.4007], ["Si", 0.7396, 0.0995, 0.1263], ["Si", 0.1356, 0.4531, 0.3343], ["Si", 0.9881, 0.0631, 0.3162], ["Si", 0.5366, 0.5557, 0.502], ["O", 0.0253, 0.5298, 0.309], ["O", 0.0058, 0.9825, 0.2069], ["Si", 0.2363, 0.2892, 0.1886], ["Si", 0.1381, 0.9273, 0.464], ["O", 0.44, 0.5757, 0.8191], ["Si", 0.9544, 0.4831, 0.842], ["O", 0.9846, 0.1874, 0.2688], ["Si", 0.4128, 0.8552, 0.6992], ["O", 0.5201, 0.224, 0.3755], ["O", 0.7364, 0.6866, 0.0098], ["O", 0.6386, 0.5184, 0.119], ["Si", 0.8186, 0.0888, 0.7674], ["Si", 0.3675, 0.5799, 0.2955], ["O", 0.6323, 0.1063, 0.0456], ["Si", 0.4192, 0.0916, 0.7781], ["O", 0.644, 0.6103, 0.4349], ["O", 0.6545, 0.6188, 0.8109], ["O", 0.7215, 0.89, 0.3447], ["O", 0.6828, 0.81, 0.6523], ["O", 0.4333, 0.5194, 0.1934], ["O", 0.3058, 0.0353, 0.8288], ["O", 0.1457, 0.4938, 0.6261], ["Si", 0.7266, 0.618, 0.1281], ["O", 0.525, 0.6216, 0.6194], ["O", 0.5028, 0.7798, 0.7649], ["O", 0.5128, 0.1373, 0.8624], ["Si", 0.4665, 0.2474, 0.2533], ["O", 0.6546, 0.0653, 0.4619], ["Si", 0.5437, 0.1431, 0.4803], ["Al", 0.1248, 0.329, 0.9768], ["O", 0.2676, 0.9111, 0.4151], ["O", 0.3185, 0.3848, 0.8056], ["O", 0.0523, 0.8254, 0.4269], ["Si", 0.9387, 0.2575, 0.1603], ["O", 0.9017, 0.8091, 0.5957], ["O", 0.5653, 0.4268, 0.5312], ["O", 0.7925, 0.624, 0.594], ["O", 0.0627, 0.4413, 0.9088], ["Si", 0.6042, 0.342, 0.6326]]}, "structure_after_r2scan": {"lattice_angstrom": [[11.757, 0.137, -0.062], [0.137, 12.252, 0.192], [-0.062, 0.192, 11.816]], "sites_fractional": [["O", 0.2421, 0.5325, 0.3082], ["Si", 0.8693, 0.3189, 0.6687], ["O", 0.4408, 0.1314, 0.2031], ["O", 0.815, 0.0013, 0.1001], ["O", 0.4336, 0.055, 0.4969], ["O", 0.2385, 0.3237, 0.0587], ["Si", 0.2663, 0.2688, 0.7532], ["Al", 0.6539, 0.9356, 0.732], ["O", 0.8086, 0.2154, 0.1163], ["O", 0.0801, 0.8666, 0.8127], ["O", 0.0111, 0.6366, 0.5232], ["Si", 0.8969, 0.4931, 0.2749], ["Si", 0.7649, 0.6418, 0.8818], ["O", 0.9765, 0.8833, 0.0112], ["Si", 0.0727, 0.6052, 0.6465], ["Si", 0.2303, 0.091, 0.9228], ["Si", 0.6361, 0.0846, 0.9083], ["Si", 0.3218, 0.0798, 0.1606], ["Si", 0.7744, 0.7901, 0.2826], ["O", 0.1421, 0.9186, 0.6009], ["O", 0.4831, 0.9708, 0.7185], ["O", 0.4283, 0.5688, 0.413], ["Si", 0.1063, 0.3837, 0.5795], ["O", 0.8666, 0.0321, 0.3819], ["Al", 0.4582, 0.4215, 0.8473], ["O", 0.3459, 0.3144, 0.2634], ["O", 0.6851, 0.7143, 0.2211], ["Si", 0.7715, 0.6023, 0.4611], ["Si", 0.9226, 0.9219, 0.1286], ["O", 0.8576, 0.5457, 0.9135], ["O", 0.8232, 0.7323, 0.7959], ["O", 0.8903, 0.375, 0.2237], ["O", 0.8442, 0.5798, 0.1815], ["O", 0.8307, 0.5035, 0.3972], ["Si", 0.9568, 0.7533, 0.485], ["Si", 0.0208, 0.9492, 0.8994], ["O", 0.648, 0.9578, 0.8763], ["O", 0.417, 0.8446, 0.5667], ["O", 0.982, 0.575, 0.7413], ["O", 0.8777, 0.3859, 0.7827], ["Si", 0.5229, 0.4485, 0.118], ["Si", 0.4043, 0.9317, 0.462], ["O", 0.293, 0.8416, 0.7492], ["O", 0.8964, 0.1909, 0.6976], ["O", 0.559, 0.3655, 0.7519], ["O", 0.7529, 0.0268, 0.6835], ["O", 0.3456, 0.7118, 0.2559], ["O", 0.4669, 0.8903, 0.3529], ["O", 0.0121, 0.2681, 0.058], ["Si", 0.7926, 0.7487, 0.6614], ["O", 0.3139, 0.1062, 0.0261], ["O", 0.5629, 0.2114, 0.5947], ["O", 0.3546, 0.1774, 0.7028], ["O", 0.6884, 0.0917, 0.2539], ["O", 0.3093, 0.9515, 0.1815], ["O", 0.1431, 0.7113, 0.6762], ["O", 0.1736, 0.29, 0.6536], ["O", 0.1427, 0.3892, 0.45], ["Si", 0.7305, 0.0203, 0.3635], ["Si", 0.5284, 0.6316, 0.7521], ["O", 0.0846, 0.0397, 0.4125], ["O", 0.2186, 0.1548, 0.2109], ["Si", 0.1619, 0.8353, 0.7108], ["O", 0.879, 0.8167, 0.2019], ["O", 0.7426, 0.3357, 0.6161], ["Al", 0.3543, 0.8476, 0.2709], ["O", 0.9701, 0.3644, 0.5863], ["O", 0.5497, 0.3321, 0.1883], ["O", 0.4908, 0.4212, 0.9917], ["O", 0.1892, 0.213, 0.8647], ["O", 0.7441, 0.1511, 0.8582], ["O", 0.9235, 0.0195, 0.8344], ["O", 0.1164, 0.0285, 0.9491], ["O", 0.1298, 0.3564, 0.2421], ["O", 0.8413, 0.7176, 0.3974], ["Si", 0.7357, 0.1075, 0.1269], ["Si", 0.1382, 0.454, 0.3291], ["Si", 0.9847, 0.0623, 0.3174], ["Si", 0.5327, 0.5509, 0.5004], ["O", 0.0243, 0.528, 0.3059], ["O", 0.0096, 0.9817, 0.2123], ["Si", 0.2329, 0.2872, 0.1897], ["Si", 0.1352, 0.9258, 0.4643], ["O", 0.4369, 0.5592, 0.8111], ["Si", 0.95, 0.4817, 0.8371], ["O", 0.9747, 0.1845, 0.2683], ["Si", 0.4189, 0.8487, 0.7021], ["O", 0.5205, 0.2245, 0.3807], ["O", 0.7306, 0.6844, 0.0062], ["O", 0.6385, 0.5209, 0.1244], ["Si", 0.8294, 0.0964, 0.7661], ["Si", 0.3658, 0.584, 0.289], ["O", 0.6292, 0.1073, 0.0413], ["Si", 0.42, 0.0812, 0.7759], ["O", 0.64, 0.6036, 0.4305], ["O", 0.6544, 0.6072, 0.809], ["O", 0.7153, 0.8903, 0.3426], ["O", 0.6794, 0.8224, 0.651], ["O", 0.4317, 0.5221, 0.1891], ["O", 0.3113, 0.027, 0.8367], ["O", 0.1494, 0.4982, 0.6291], ["Si", 0.722, 0.621, 0.1288], ["O", 0.5253, 0.6178, 0.6154], ["O", 0.4987, 0.7623, 0.7692], ["O", 0.5163, 0.1321, 0.8524], ["Si", 0.4676, 0.2499, 0.2563], ["O", 0.652, 0.0589, 0.4656], ["Si", 0.5419, 0.1396, 0.4843], ["Al", 0.1188, 0.3212, 0.9736], ["O", 0.2667, 0.9097, 0.4161], ["O", 0.3278, 0.3649, 0.8095], ["O", 0.0483, 0.8299, 0.4236], ["Si", 0.9276, 0.2631, 0.1627], ["O", 0.8975, 0.8086, 0.5922], ["O", 0.5561, 0.4231, 0.5318], ["O", 0.786, 0.6319, 0.5927], ["O", 0.0628, 0.4312, 0.8962], ["Si", 0.6034, 0.335, 0.6302]]}, "notes_on_the_results": {"known_limit": "Against 12 measured cases on GaN and SiC, ten of this method's conduction edges were within about 0.8 eV, as often high as low. MgO's was about 3 eV too low, and that of an oxide of Al and Ti 1.5 eV too high. So a change in the barrier for electrons between insulators was no better than predicting none. "}, "run_times": ["r²SCAN and HSE06 on the channel's crystal in our DFT code (4 atoms): 11 s on 16 vCPUs (Intel Xeon).", "melt, quench and vibrations of the glass with PET-MAD, 6 runs (118 atoms): 2,426 to 2,746 s each on 4 vCPUs (AMD EPYC).", "r²SCAN relaxation of the glass in our DFT code, 6 runs (118 atoms): 82 to 181 s each on 16 vCPUs (AMD EPYC, Intel Xeon).", "levels of the glass in our DFT code, once with HSE06 and twice with dielectric-dependent PBE0, 6 runs (118 atoms): 219 to 574 s each on 16 vCPUs (AMD EPYC, Intel Xeon).", "melt and quench of the insulator on the channel with PET-MAD, 10 runs (298 atoms): 605 to 1,744 s each on 16 vCPUs (AMD EPYC, Intel Xeon).", "r²SCAN relaxation of the stack in our DFT code, 10 runs (388 atoms): 229 to 1,072 s each on 16 vCPUs (AMD EPYC, Intel Xeon)."]}